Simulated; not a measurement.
{"formula": "GaAl3As4", "space_group": "P-43m", "property": "point defect", "of": {"defect": "As on Ga's site"}, "method": {"name": "DD-RSH-CAM supercell at one k-point, with the atoms held where r²SCAN left them after a search in PBEsol, and corrected for its size", "program": "VASP 6.6.1, with our DFT code for the band gap and the permittivities, and pydefect 0.10.1 for the correction", "known_error": "This sort of defect wasn't checked systematically, but donors' levels deeper than 0.1 eV were 0.4 eV from measured ones on average, and anion vacancies' 0.2 eV."}, "notes": ["Only the nearest neighbours are listed, so longer bonds may be left out.", "The remaining notes are on the crystal's structure and ground state.", "The gap in r²SCAN is typically 20 to 30% too narrow, by our tests."], "values": {"host_band_gap_eV": 2.11, "stable_charges": [2, 1, 0], "transition_levels": [{"charges": "+2/+1", "above_valence_band_eV": 0.76, "below_conduction_band_eV": 1.35}, {"charges": "+1/0", "above_valence_band_eV": 1.18, "below_conduction_band_eV": 0.93}]}, "structure": {"cell": {"a": 5.677}, "sites": [["Ga", "1a", 0, 0, 0], ["Al", "3c", 0, 0.5, 0.5], ["As", "4e", 0.2504, 0.2504, 0.2504]], "relaxed_in": "r²SCAN", "starting_structure": "an ordered model of a disordered alloy, made by putting other elements into a structure from the Materials Project or the Crystallography Open Database and relaxing it with the learned potential PET-OMat"}, "ground_state": {"method": "r²SCAN", "program": "our DFT code", "energy_above_hull_meV_per_atom": 3, "magnetic_order": "none"}, "notes_on_the_results": {"notes": ["Charges from +2 to −2 were calculated, in a supercell of 48 atoms whose images lie 9.8 Å apart. There, at one mean-value k-point, away from Γ, VASP relaxed 15 defect structures with PBEsol, and then, with r²SCAN, the best at each charge that the defect held. A relaxation stops, often at its first step in the second functional, once it is predicted to gain under 4 meV more in the first or 8 meV in the second, and that gain is counted. One that runs out of steps may have up to 50 meV left. The size correction (after Kumagai and Oba) uses a static permittivity of 11.0.", "VASP then ran DD-RSH-CAM on five of the defect's structures and on the perfect cell, with the atoms held. Those are the states that were stable in r²SCAN or might become so, and the hybrid hasn't tested any other charge. The valence-band top is the perfect cell's highest level, moved by r²SCAN's step from its k-point to the true top, and the gap of 2.1 eV is DD-RSH-CAM's by our DFT code. DD-RSH-CAM's share of exact exchange falls from 100% at short range to 11% at long range, which is the inverse of the crystal's electronic permittivity, and is half way between at 0.4 Å.", "As the Fermi level rises through the gap, the defect's charge goes from +2 to +1, then 0. (+2/+1) lies 0.76 eV above the valence-band top and 1.35 eV below the conduction-band bottom. (+1/0) lies 1.18 eV above the valence-band top and 0.93 eV below the conduction-band bottom. No negative state was found to be stable in the gap (though the crossing (0/−1) lies only 0.14 eV inside the conduction band).", "Counting from the valence-band top, the study from r²SCAN's energies, in HSE06's gap of 1.9 eV, has (+2/+1) at 0.52 eV; (+1/0) at 0.98 eV. That puts (+2/+1) 1.38 eV and (+1/0) 0.92 eV below HSE06's conduction-band bottom.", "At a charge of +2, it has 4 As at 2.48 Å, where Ga had 4 As at 2.46 Å. At a charge of +1, with one unpaired electron and 77% of the atoms' spin on five As, it has 4 As at 2.54 Å, where Ga had 4 As at 2.46 Å. At a charge of 0, it has 4 As at 2.59 Å, where Ga had 4 As at 2.46 Å."]}, "run_times": {"this_property": ["Our DFT code, r²SCAN DFPT permittivity and Born charges with their ground state (8 atoms, 5×5×5 k-mesh, 5×5×5 k-mesh for the density and further k-points of its own for the field's response): 31 s on 4 vCPUs (AMD EPYC).", "Our DFT code, RPA@r²SCAN dielectric matrix at one q-point with its ground state (8 atoms, 4 k-points, 763 empty bands, 150 eV screening cutoff): 10 s on 16 vCPUs (AMD EPYC).", "Our DFT code, DD-RSH-CAM single point (8 atoms, 54 k-points): 17 s on 16 vCPUs (AMD EPYC).", "Our DFT code, DD-RSH-CAM's screened stand-in single point with band energies (8 atoms, 54 k-points, bands at 1 k-point): 25 s on 16 vCPUs (AMD EPYC).", "Our DFT code, r²SCAN single point (8 atoms, 54 k-points): 6 s on 4 vCPUs (AMD EPYC).", "Our DFT code, HSE06 single point with band energies (8 atoms, 54 k-points, bands at 1 k-point): 14 s on 16 vCPUs (AMD EPYC).", "Our DFT code, r²SCAN single point with band energies (8 atoms, 5×5×5 k-mesh, bands at 4 k-points): 4 s on 4 vCPUs (AMD EPYC).", "Our DFT code, r²SCAN DFPT Γ-point phonons, permittivity and Born charges with their ground state (8 atoms, 5×5×5 k-mesh, 5×5×5 k-mesh for the density and further k-points of its own for the field's response): 24 s on 16 vCPUs (AMD EPYC).", "pydefect, finite-size charge corrections, 18 runs: 2 to 3 s each on 4 vCPUs (AMD EPYC), summing to 42 s.", "Its runs, timed or not, include those on the perfect crystal, and the semilocal search for the defect's structures."]}}